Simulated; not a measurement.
{"fragment": "CH", "formula": "CH", "covered_by": "Zn*, 16 in the cell, or 15.5 a nm²", "face": "Ir(111)", "about": "Part of a network of reactions for the thermal atomic layer deposition of Ir on itself. The slab was cut from the crystal at rev-vdW-DF2's lattice (a = 3.859 Å), and is 11.1 Å thick, with its lowest 67% of atoms held. In rev-vdW-DF2's tests of this slab with Cl, CO and an adatom, a finer k-mesh than the energies' moved an energy of adsorption by up to 0.02 eV (1.0%), a wider cell (where the site was the same) by 0.05 eV (2.3%), and more held layers by 0.06 eV (2.9%), where the percentages are of those energies' mean size.", "method": "Plane-wave PAW DFT in our DFT code. rev-vdW-DF2 made the structures and vibrations, from starts that learned potentials proposed, and r²SCAN+rVV10, optB88-vdW and RPBE are single points on those structures. optB88-vdW is close kin to rev-vdW-DF2, so their agreement shows little. RPBE has no dispersion, so it binds large fragments too weakly, to the slab and to each other. A star marks what is adsorbed. Energies are electronic, with no zero-point energy unless they say so. PET-MAD ran with D3 dispersion. The slab is Ir96, with its lowest 64 atoms held, in a cell of 1.03 nm² by 27.5 Å, with a dipole correction. Its k-mesh is 2×2 shifted for structures and 3×3 shifted for energies, which are extrapolated from a Gaussian smearing of 0.2 eV. Each energy had a search for lower electronic states. rev-vdW-DF2's also tested for a magnet, and the other methods have spin only where it found one. In a bond or a structure the slab's atoms are marked (s) and the layer's (l), and z is from the slab's highest atom under the layer alone. Atoms count as bonded within 1.22 times the sum of their covalent radii plus 0.1 Å, and hollows of different stacking aren't told apart. Wavenumbers are with the slab held still, so by the reduced mass the stretch of a bond to one of its atoms is too low, by up to about half where that atom is much the lighter. The layer is held still too, so the stretch of a heavy atom's bond to one of its light atoms can be several times too low. The layer serves as the surface. Its atoms stay near their places in the lowest arrangement found in which all touch the slab, and none of the slab's moves by over about 1.8 Å. Each energy is taken against that layer alone. Whatever the equation names is added to the whole layer. Whether such a layer would form, or last at a process's temperature, isn't tested here.", "the_layer_alone_in_rev-vdW-DF2": {"copies_by_their_bonds": {"Zn to 3 Ir": 16}, "contacts_of_bonding_length_between_copies": {"Zn–Zn": 48}}, "known_errors": ["Against 9 binding energies of H, O and small molecules on Ru, Rh and Ir, derived from measurements, the mean absolute error was 0.33 eV (29% of the mean size) in rev-vdW-DF2, 0.49 (43%) in r²SCAN+rVV10, 0.33 (29%) in optB88-vdW and 0.29 (25%) in RPBE. In rev-vdW-DF2, all of them were too strong. RPBE's error is mostly that of NH₃ and two alkanes, which it binds too weakly or not at all. In rev-vdW-DF2, 7 differences between them of over 0.2 eV (0.61 on average) were 25% off, and 100% had the right sign. So rev-vdW-DF2 missed our pass mark (0.2 eV and 25%, with differences under 50% off and 85% right in sign). Trends between faces are barely tested. No measured case had a halogen, a precursor or a large ligand, or was on Mo or a compound.", "That check is of clean faces. Among spectators only two values were checked, water's binding among O on Ru and CO's barrier to burning among O on Rh (with 0.44 of a layer, against the measured 0.5), and the mean absolute error was 0.18 eV (20% of the mean size) in rev-vdW-DF2, 0.33 (37%) in r²SCAN+rVV10, 0.18 (21%) in optB88-vdW and 0.27 (30%) in RPBE. These are too few for a pass.", "A lower arrangement may exist. A fragment that is no step's reactant has seldom had such a start.", "Of 161 random states and tops on covered faces, a search twice as long from another seed found one lower by over 0.1 eV for 29 (18%), by 1.12 eV at most, and only a higher one for 25. It found one for 1 of the 2 that had none.", "In 14 random cases with no spin in the narrower cells, VASP's r²SCAN+rVV10 gave the saddles' heights over their two ends within 0.008 eV of this program's on average (1.0% of their mean size), and 0.04 eV at worst."], "search": "The learned potential PET-MAD relaxed 32 starts, and then 16 changes to the lowest. Another learned potential relaxed the lowest again, with more starts. DFT relaxed 2 of the proposed structures.", "reaction": "CH4(g) → CH* + 1.5 H2(g)", "its_energy_eV": {"covered": {"rev-vdW-DF2": 2.8, "r²SCAN+rVV10": 2.87, "optB88-vdW": 2.75, "RPBE": 3.17, "range": "0.42 eV, 14% of their mean size (0.12 eV without RPBE)", "signs": "agree"}, "clean": {"rev-vdW-DF2": 0.41, "r²SCAN+rVV10": 0.41, "optB88-vdW": 0.49, "RPBE": 0.82}}, "rise_from_the_clean_face_eV": {"rev-vdW-DF2": 2.39, "r²SCAN+rVV10": 2.46, "optB88-vdW": 2.27, "RPBE": 2.35, "range": "0.19 eV, 8% of their mean size (0.19 eV without RPBE)", "signs": "agree"}, "in_rev-vdW-DF2": {"bonded": "C to 3 Zn", "bonded_on_the_clean_face": "C to 3 Ir", "bonds_to_the_slab_Å": {"C1–Zn(l)": [1.99, 1.99, 1.99]}, "own_bonds_Å": {"C1–H2": 1.1}, "bader_charge_e": -0.81, "bader_charges_e": {"C1": -0.86, "H2": 0.05}, "work_function_eV": {"the_layer_alone": 4.69, "with_it": 4.72}, "wavenumbers_cm-1": "395 402 495 649 655 3047", "structure_Å": "C1 0.00 0.00 3.39; H2 0.00 0.00 4.49; Zn(l) 0.01 1.65 2.27; Zn(l) 1.43 -0.82 2.27; Zn(l) -1.43 -0.83 2.27"}, "run_times": ["a search for a fragment's layers with the learned potential PET-MAD (118 atoms): 1,803 s on 16 vCPUs (AMD EPYC).", "anneals by molecular dynamics, and relaxations with a learned potential, and not DFT (112 atoms): 116 s on one shared H100.", "relaxations with a learned potential, and not DFT, 2 runs (112 to 114 atoms): 1 to 4 s each on one shared H100.", "rev-vdW-DF2 relaxation of a slab in our DFT code, 4 runs (112 to 114 atoms): 71 to 138 s each on 16 vCPUs (AMD EPYC).", "rev-vdW-DF2 single point on a slab in our DFT code, with a search for lower electronic states, 3 runs (112 to 114 atoms): 72 to 543 s each on 16 vCPUs (AMD EPYC).", "a search for a fragment's poses with the learned potential PET-MAD (114 atoms): 110 s on 16 vCPUs (AMD EPYC).", "r²SCAN+rVV10 single point on a slab in our DFT code, with a search for lower electronic states, 2 runs (112 to 114 atoms): 218 to 328 s each on 16 vCPUs (AMD EPYC).", "optB88-vdW single point on a slab in our DFT code, with a search for lower electronic states, 2 runs (112 to 114 atoms): 79 to 126 s each on 16 vCPUs (AMD EPYC).", "RPBE single point on a slab in our DFT code, with a search for lower electronic states, 2 runs (112 to 114 atoms): 53 to 77 s each on 16 vCPUs (AMD EPYC).", "rev-vdW-DF2 force constants of an adsorbate by finite differences in our DFT code (114 atoms): 479 s on 16 vCPUs (AMD EPYC)."]}